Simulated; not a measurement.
{"formula": "Ti2Pt2SnSi", "space_group": "Pm", "property": "point defect", "of": {"defect": "Pt vacancy", "site": ["Pt", "1a", 0.4962, 0, 0.7466]}, "method": {"name": "HSE06 supercell at one k-point, with the atoms held where r²SCAN left them after a search in PBEsol, and corrected for its size", "program": "VASP 6.6.1, with our DFT code for the band gap and the permittivities, and pydefect 0.10.1 for the correction"}, "notes": ["Each charge's spin was chosen at a k-point that splits degenerate levels, and in PBEsol unless another came close there, so a higher one may be the true one.", "The remaining notes are on the crystal's structure and ground state.", "In an intermetallic compound, boride, carbide or silicide of a transition metal, the gap in r²SCAN can be too wide as well as too narrow.", "With spin–orbit coupling a gap in r²SCAN is usually too narrow, so it needn't be nearer the real one than the gap without."], "caution": "Some of these results are doubtful; see the notes after them.", "structure": {"cell": {"a": 10.441, "b": 4.257, "c": 10.469, "beta": 109.44}, "sites": [["Ti", "1a", 0, 0, 0], ["Ti", "1a", 0.2426, 0, 0.7536], ["Ti", "1a", 0.4903, 0, 0.4848], ["Ti", "1a", 0.751, 0, 0.2467], ["Ti", "1b", 0.1201, 0.5, 0.3632], ["Ti", "1b", 0.3687, 0.5, 0.1199], ["Ti", "1b", 0.627, 0.5, 0.8765], ["Ti", "1b", 0.8658, 0.5, 0.6202], ["Pt", "1a", 0.239, 0, 0.9987], ["Pt", "1a", 0.4962, 0, 0.7466], ["Pt", "1a", 0.7326, 0, 0.4838], ["Pt", "1a", 0.9999, 0, 0.2391], ["Pt", "1b", 0.1178, 0.5, 0.6361], ["Pt", "1b", 0.3673, 0.5, 0.357], ["Pt", "1b", 0.635, 0.5, 0.1321], ["Pt", "1b", 0.882, 0.5, 0.8826], ["Sn", "1a", 0.4977, 0, -0.0001], ["Sn", "1a", 0.7478, 0, 0.7452], ["Sn", "1a", 0.9951, 0, 0.4955], ["Sn", "1b", 0.3669, 0.5, 0.6165], ["Si", "1a", 0.2455, 0, 0.243], ["Si", "1b", 0.1203, 0.5, 0.8757], ["Si", "1b", 0.619, 0.5, 0.3671], ["Si", "1b", 0.875, 0.5, 0.1223]], "relaxed_in": "r²SCAN", "starting_structure": "a calculated one from the Open Quantum Materials Database"}, "values": {"host_band_gap_eV": 1.43, "stable_charges": null, "transition_levels": [{"charges": "0/-1", "above_valence_band_eV": 0.98, "below_conduction_band_eV": 0.45}, {"charges": "-1/-2", "above_valence_band_eV": null, "below_conduction_band_eV": null}]}, "ground_state": {"method": "r²SCAN", "program": "our DFT code", "energy_above_hull_meV_per_atom": 27, "magnetic_order": "none"}, "notes_on_the_results": {"notes": ["Charges from +2 to −4 were calculated, in a supercell of 72 atoms whose images lie 10.4 Å apart. There, at one mean-value k-point, away from Γ, VASP relaxed 17 defect structures with PBEsol, and then, with r²SCAN, the best at each charge that the defect held. A relaxation stops, often at its first step in the second functional, once it is predicted to gain under 4 meV more in the first or 8 meV in the second, and that gain is counted. One that runs out of steps may have up to 50 meV left. The size correction (after Kumagai and Oba) uses a static permittivity of 23. Of three sites it is on the one that is lowest at a charge of 0, by 0.53 and 0.54 eV in PBEsol. Its other charges were started only there, and on another site its levels may differ. Of the eight sites that Pt has, only three were calculated.", "VASP then ran HSE06 on seven of the defect's structures and on the perfect cell, with the atoms held. Those are the states that were stable in r²SCAN or might become so, and the hybrid hasn't tested any other charge. The valence-band top is the perfect cell's highest level, moved by r²SCAN's step from its k-point to the true top, and the gap of 1.4 eV is HSE06's by our DFT code. These values leave out spin–orbit coupling, which narrows the ground state's gap by 0.12 eV.", "A carrier is widely spread in the hybrid. In so small a cell its exchange with itself and the size correction then make its level too deep, so that isn't settled.", "A charge of +1 or −3 isn't counted, since its last carriers are probably the band's own, which only so small a cell holds near the defect.", "As the Fermi level rises through the gap, the defect's charge seems to go from +1 to 0, then −1, then −2, then −3. (+1/0) isn't settled, and came out 0.07 eV above the valence-band top and 1.37 eV below the conduction-band bottom. (0/−1) lies 0.98 eV above the valence-band top and 0.45 eV below the conduction-band bottom. (−1/−2) isn't settled, and came out 1.14 eV above the valence-band top and 0.30 eV below the conduction-band bottom. (−2/−3) isn't settled, and came out 1.29 eV above the valence-band top and 0.14 eV below the conduction-band bottom.", "Counting from the valence-band top, the study from r²SCAN's energies, in the same gap, has no level in the gap.", "At a charge of 0, its 4 nearest Sn (at first 2.64 Å away) move about 0.2 Å inwards, and its 4 nearest Ti (at first 2.65 to 2.72 Å away) move by under 0.05 Å on average. At a charge of −1, with one unpaired electron and 70% of the atoms' spin on two Ti, its 4 nearest Sn (at first 2.64 Å away) move about 0.2 Å inwards, and its 4 nearest Ti (at first 2.65 to 2.72 Å away) move about 0.1 Å inwards. At a charge of +1, with one unpaired electron and 67% of the atoms' spin on five Ti and two Sn, its 4 nearest Sn (at first 2.64 Å away) move about 0.2 Å inwards, and its 4 nearest Ti (at first 2.65 to 2.72 Å away) move by under 0.05 Å on average. At a charge of −2, with two unpaired electrons and 53% of the atoms' spin on two Ti, its 4 nearest Sn (at first 2.64 Å away) move about 0.2 Å inwards, and its 4 nearest Ti (at first 2.65 to 2.72 Å away) move about 0.15 Å inwards. At a charge of −3, with one unpaired electron and 61% of the atoms' spin on three Ti, its 4 nearest Sn (at first 2.64 Å away) move about 0.2 Å inwards, and its 4 nearest Ti (at first 2.65 to 2.72 Å away) move about 0.15 Å inwards.", "At a charge of +1, −2 and −3 a carrier has a wide orbital, which in so small a cell gains up to 0.10 eV too much by exchange with itself, so it may be bound that much less.", "That near the conduction-band bottom, and at so high a charge, (−1/−2) and (−2/−3) may not lie in the gap at all, given the error of the correction for the cell's size.", "The study in r²SCAN has these doubts, which the hybrid hasn't tested. A separate search, for the crystal's doping limits, found this defect lower, with a formation energy at the valence-band top of 4.45 eV at a charge of −2, though perhaps on another site. So a stable charge or a level may be missing or wrong here.", "The remaining notes are on the crystal's structure and ground state.", "The ground state's band edges weren't searched for again with spin–orbit coupling, so its gap with that may be too wide."], "on_the_method": {"known_error": "This sort of defect wasn't checked systematically, but donors' levels deeper than 0.1 eV were 0.3 eV from measured ones on average, and anion vacancies' 0.5 eV."}}, "run_times": {"this_property": ["Our DFT code, r²SCAN single point (24 atoms, 24 k-points): 27 s on 4 vCPUs (AMD EPYC).", "Our DFT code, HSE06 single point with band energies (24 atoms, 48 k-points, bands at 1 k-point): 5.6 min on 32 vCPUs (Intel Xeon).", "Our DFT code, r²SCAN single point with band energies (24 atoms, 48 k-points, bands at 4 k-points): 14 s on 16 vCPUs (AMD EPYC).", "Our DFT code, r²SCAN DFPT Γ-point phonons, permittivity and Born charges with their ground state (24 atoms, 60 k-points, further k-points of its own for the field's response): 6.5 min on 16 vCPUs (AMD EPYC).", "pydefect, finite-size charge corrections, 25 runs: 2 to 3 s each on 4 vCPUs (AMD EPYC), summing to 52 s.", "Its runs, timed or not, include those on the perfect crystal, and the semilocal search for the defect's structures."]}}